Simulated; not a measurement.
{"material": "amorphous Si₀.₉Al₀.₁O₁.₉₅ on InGaAs₂", "family": "amorphous insulators on silicon, germanium and other cubic channels", "design": {"channel": "InGaAs2", "host": "Si", "guest": "Al", "share": 0.1, "nitrogen": 0}, "what": "one periodic stack of amorphous Si₀.₉Al₀.₁O₁.₉₅ and InGaAs₂(001), with two interfaces", "formula": "Al6Ga24In24As40O119Si49", "method": "A stack is periodic, with two abrupt interfaces on InGaAs₂(001), and has no native oxide, interlayer, hydrogen or fixed charge. Both of the channel's faces end in Ga and In. The insulator has just enough extra anions to take the electrons of the faces' cut bonds. The channel is an unstrained, ordered cell of eight atoms, and not a random alloy. The insulator was melted and quenched between the faces by the learned potential PET-MAD, with every mass set to 25 u, under restraints that keep the channel whole, its back bonds free of anions, the anions apart and the film unpolarised. Then r²SCAN relaxed it for up to about eight steps at one k-point, with the channel's inner planes held, and lined up the two sides by the potentials at their atoms. The insulator's edges are medians over 6 cells of the glass alone, which PET-MAD quenched and r²SCAN relaxed. They are from PBE0 with 1/ε∞ of exact exchange, in one snapshot of PET-MAD's zero-point and 300 K vibrations. The channel's edges are HSE06's at r²SCAN's lattice, with the valence edge raised as spin–orbit coupling raises r²SCAN's. The code is our DFT code, but for the channel's lattice and spin–orbit shift and the glass's ε∞, which are VASP's.", "check_against_measurements": {"summary": "This method failed its check, against internal photoemission from one group on 12 channels and photoemission from seven groups on silicon. Between channels, a change in the insulator's conduction edge over the channel's valence edge was 0.68 eV off (root mean square), where 0.5 was allowed and predicting no change gives 0.70. A change of insulator was 0.69 eV off for electrons, against 0.64, and 0.87 for holes, against 0.92. Without silica, both were about twice as far off as predicting no change. Against internal photoemission, the conduction edges of insulators other than silica lay 0.5 eV too low on silicon, on average, and 0.5 eV too high on germanium. Barriers for holes were 0.7 eV too high on average, and Al₂O₃'s and HfO₂'s on silicon 0.9 to 2.3 eV too high. Nine of the alloy channels weren't compared, SiGe among them. The channel's gap, which the barrier for electrons subtracts, is unchecked, as are the density, the permittivity and the bonds.", "properties": {}}, "caveats": ["The potential feels no long-range field, and it sets where the ions near the interface end up, and so the interface's dipole. Melting eight pairs again in r²SCAN moved their mean barriers by up to 0.7 eV, and the standard errors leave that out.", "A stack has a gap if r²SCAN gives it over 0.3 eV at its one k-point. The others are averaged in, and the mean is unsound if they are the majority.", "By our own rule, a cell is partly crystallised if its cations' strongest Bragg peak is over half a perfect crystal's. Glassy ones have 0.15 to 0.4 of it, and some lie between.", "The hybrid's gaps of these glasses can miss those of real films by about 2 eV either way. Silica's is 9.9 eV against a measured 8.9 (Afanas'ev and Stesmans, 2000)."], "this_stack": {"electron_barrier_ev": 6.519, "hole_barrier_ev": 2.277, "r2scan_gap_at_one_k_point_ev": 0.133}, "mean_of_all_stacks": {"electron_barrier_ev": 4.915, "hole_barrier_ev": 3.881, "percent_with_a_gap": 90.0}, "partly_crystallised": false, "strongest_bragg_peak_of_the_cations": 0.28, "mean_atom_of_the_channel_faces": {"bonds_to_insulator_anions": 2.062, "bonds_to_insulator_cations": 0.188, "bonds_along_the_face": 0.0, "share_with_under_four_bonds": 0.0}, "largest_force_left_ev_angstrom": 0.097, "quench_ps": 13.8, "structure_from_learned_potential": {"lattice_angstrom": [[11.782, 0.0, 0.0], [0.0, 11.782, 0.0], [0.0, 0.0, 34.519]], "sites_fractional": [["Ga", 0.9749, 0.0001, 0.417], ["In", 0.2572, 0.2333, 0.4339], ["Ga", 0.0107, 0.4967, 0.4184], ["In", 0.2403, 0.7265, 0.4285], ["Ga", 0.5359, 0.0353, 0.4224], ["In", 0.7587, 0.2669, 0.4128], ["Ga", 0.4391, 0.4796, 0.4159], ["In", 0.7631, 0.7658, 0.4317], ["As", 0.1174, 0.3498, 0.3848], ["As", 0.3931, 0.1352, 0.3839], ["As", 0.1181, 0.8768, 0.3879], ["As", 0.3614, 0.6277, 0.3749], ["As", 0.6006, 0.3864, 0.3818], ["As", 0.8778, 0.1271, 0.3736], ["As", 0.6187, 0.8707, 0.3859], ["As", 0.8923, 0.6386, 0.3856], ["Ga", 0.0012, 0.2504, 0.3376], ["In", 0.2559, 0.0036, 0.3427], ["Ga", 0.0038, 0.7545, 0.3409], ["In", 0.2339, 0.4838, 0.3386], ["Ga", 0.5018, 0.2538, 0.339], ["In", 0.74, 0.9895, 0.3385], ["Ga", 0.5012, 0.7525, 0.3406], ["In", 0.754, 0.5102, 0.3423], ["As", 0.1151, 0.125, 0.2986], ["As", 0.385, 0.375, 0.2986], ["As", 0.1151, 0.625, 0.2986], ["As", 0.385, 0.875, 0.2986], ["As", 0.6151, 0.125, 0.2986], ["As", 0.885, 0.375, 0.2986], ["As", 0.6151, 0.625, 0.2986], ["As", 0.885, 0.875, 0.2986], ["Ga", 0.0, 0.0, 0.256], ["In", 0.25, 0.25, 0.256], ["Ga", 0.0, 0.5, 0.256], ["In", 0.25, 0.75, 0.256], ["Ga", 0.5, 0.0, 0.256], ["In", 0.75, 0.25, 0.256], ["Ga", 0.5, 0.5, 0.256], ["In", 0.75, 0.75, 0.256], ["As", 0.1151, 0.375, 0.2133], ["As", 0.385, 0.125, 0.2133], ["As", 0.1151, 0.875, 0.2133], ["As", 0.385, 0.625, 0.2133], ["As", 0.6151, 0.375, 0.2133], ["As", 0.885, 0.125, 0.2133], ["As", 0.6151, 0.875, 0.2133], ["As", 0.885, 0.625, 0.2133], ["Ga", 0.0, 0.25, 0.1707], ["In", 0.25, 0.0, 0.1707], ["Ga", 0.0, 0.75, 0.1707], ["In", 0.25, 0.5, 0.1707], ["Ga", 0.5, 0.25, 0.1707], ["In", 0.75, 0.0, 0.1707], ["Ga", 0.5, 0.75, 0.1707], ["In", 0.75, 0.5, 0.1707], ["As", 0.1151, 0.125, 0.128], ["As", 0.385, 0.375, 0.128], ["As", 0.1151, 0.625, 0.128], ["As", 0.385, 0.875, 0.128], ["As", 0.6151, 0.125, 0.128], ["As", 0.885, 0.375, 0.128], ["As", 0.6151, 0.625, 0.128], ["As", 0.885, 0.875, 0.128], ["Ga", 0.0073, 0.993, 0.0867], ["In", 0.2462, 0.2572, 0.0866], ["Ga", 0.0001, 0.5053, 0.0835], ["In", 0.2618, 0.7403, 0.0824], ["Ga", 0.5031, 0.9963, 0.0887], ["In", 0.756, 0.2453, 0.0842], ["Ga", 0.5064, 0.4978, 0.0849], ["In", 0.7605, 0.7347, 0.0832], ["As", 0.1374, 0.4014, 0.0424], ["As", 0.382, 0.1194, 0.0512], ["As", 0.1149, 0.8677, 0.0409], ["As", 0.4217, 0.6325, 0.0404], ["As", 0.6294, 0.3725, 0.0387], ["As", 0.9178, 0.1335, 0.0436], ["As", 0.6301, 0.8827, 0.0477], ["As", 0.8872, 0.6075, 0.0329], ["Ga", 0.0391, 0.267, 0.0015], ["In", 0.2385, 0.0174, 0.0062], ["Ga", 0.0059, 0.7464, 0.9933], ["In", 0.3019, 0.4998, 0.9973], ["Ga", 0.5011, 0.2339, 0.0099], ["In", 0.7963, 0.9823, 0.0117], ["Ga", 0.5671, 0.7644, 0.9949], ["In", 0.8008, 0.4245, 0.9885], ["O", 0.1857, 0.1805, 0.619], ["O", 0.9294, 0.3222, 0.9711], ["O", 0.3794, 0.7582, 0.4762], ["O", 0.1303, 0.92, 0.7334], ["Si", 0.0424, 0.2099, 0.7816], ["O", 0.1448, 0.4128, 0.5033], ["O", 0.3609, 0.3156, 0.7928], ["O", 0.8916, 0.2277, 0.891], ["O", 0.5062, 0.4048, 0.6565], ["Si", 0.2285, 0.4853, 0.4762], ["Si", 0.5073, 0.8248, 0.5718], ["O", 0.2576, 0.1562, 0.8375], ["Si", 0.518, 0.7342, 0.8503], ["O", 0.5745, 0.3723, 0.8065], ["Si", 0.6283, 0.0645, 0.9459], ["O", 0.3813, 0.3214, 0.5973], ["O", 0.7219, 0.8571, 0.6846], ["Si", 0.3676, 0.6326, 0.6031], ["O", 0.9998, 0.2803, 0.5432], ["Al", 0.3204, 0.1879, 0.6001], ["Si", 0.5407, 0.4687, 0.697], ["O", 0.3098, 0.0362, 0.7144], ["Si", 0.8813, 0.9991, 0.4842], ["Si", 0.3361, 0.2701, 0.8367], ["O", 0.6504, 0.7472, 0.8512], ["Si", 0.7322, 0.6824, 0.5882], ["Al", 0.4583, 0.6407, 0.9312], ["O", 0.9263, 0.4549, 0.5093], ["O", 0.0693, 0.7244, 0.846], ["O", 0.4179, 0.1084, 0.6336], ["O", 0.912, 0.2825, 0.6141], ["Si", 0.8438, 0.2783, 0.7369], ["Si", 0.9572, 0.7896, 0.6036], ["O", 0.3107, 0.6017, 0.9451], ["O", 0.0824, 0.3268, 0.6664], ["Si", 0.64, 0.245, 0.5647], ["Si", 0.9045, 0.2275, 0.5738], ["Si", 0.5373, 0.0504, 0.618], ["O", 0.3627, 0.6831, 0.6457], ["Si", 0.0057, 0.9948, 0.5551], ["O", 0.7291, 0.3746, 0.9285], ["O", 0.7438, 0.5707, 0.8955], ["Si", 0.2801, 0.2601, 0.9596], ["O", 0.5046, 0.9269, 0.6962], ["Si", 0.3611, 0.6565, 0.6925], ["Al", 0.938, 0.3429, 0.6588], ["O", 0.2446, 0.5864, 0.5893], ["O", 0.3404, 0.9677, 0.9636], ["Al", 0.7744, 0.6961, 0.8694], ["O", 0.9228, 0.0928, 0.57], ["O", 0.101, 0.5558, 0.6487], ["O", 0.1448, 0.9433, 0.8518], ["O", 0.6753, 0.4943, 0.6925], ["O", 0.6367, 0.0238, 0.6479], ["O", 0.5653, 0.4331, 0.8797], ["O", 0.065, 0.35, 0.8807], ["O", 0.8632, 0.6815, 0.8298], ["Si", 0.6128, 0.164, 0.7326], ["O", 0.2575, 0.5687, 0.7005], ["Si", 0.1694, 0.0498, 0.7256], ["Si", 0.1927, 0.6529, 0.9239], ["Si", 0.114, 0.5765, 0.6032], ["O", 0.0192, 0.7586, 0.7754], ["Si", 0.1756, 0.8063, 0.8533], ["Si", 0.8258, 0.4142, 0.4813], ["O", 0.8941, 0.8543, 0.9761], ["O", 0.2233, 0.3645, 0.9359], ["O", 0.2951, 0.9446, 0.5082], ["Si", 0.489, 0.3206, 0.774], ["O", 0.0126, 0.5476, 0.7968], ["O", 0.5941, 0.1341, 0.5861], ["Si", 0.2464, 0.0719, 0.5214], ["O", 0.7194, 0.7098, 0.4837], ["O", 0.6917, 0.2651, 0.8619], ["O", 0.5636, 0.5368, 0.945], ["Si", 0.4125, 0.8904, 0.4944], ["O", 0.4618, 0.961, 0.459], ["O", 0.7098, 0.256, 0.743], ["O", 0.8799, 0.4203, 0.4371], ["Si", 0.3847, 0.0398, 0.9278], ["O", 0.3184, 0.5647, 0.4987], ["O", 0.3595, 0.1766, 0.9354], ["O", 0.0998, 0.6813, 0.9573], ["O", 0.5025, 0.3934, 0.7344], ["O", 0.7648, 0.0626, 0.4973], ["O", 0.7262, 0.6177, 0.6287], ["O", 0.2606, 0.7887, 0.8175], ["O", 0.115, 0.1088, 0.6879], ["Si", 0.6343, 0.9605, 0.6903], ["Si", 0.0438, 0.8127, 0.7337], ["O", 0.8666, 0.2635, 0.6922], ["Si", 0.392, 0.8242, 0.8091], ["O", 0.8159, 0.7949, 0.906], ["O", 0.081, 0.3416, 0.7752], ["O", 0.8592, 0.9127, 0.4457], ["Si", 0.1649, 0.2207, 0.6637], ["O", 0.1202, 0.044, 0.537], ["Si", 0.018, 0.2237, 0.8728], ["O", 0.708, 0.7328, 0.9734], ["O", 0.4937, 0.5815, 0.4492], ["O", 0.8785, 0.4045, 0.7541], ["O", 0.5989, 0.2215, 0.5184], ["Si", 0.6764, 0.6059, 0.5099], ["O", 0.7312, 0.593, 0.5519], ["O", 0.522, 0.1869, 0.7677], ["Si", 0.1232, 0.5859, 0.6945], ["O", 0.9707, 0.0828, 0.4618], ["O", 0.1755, 0.1894, 0.9812], ["O", 0.5208, 0.0289, 0.9201], ["O", 0.7117, 0.4876, 0.4866], ["O", 0.1055, 0.1302, 0.8918], ["O", 0.779, 0.2795, 0.4757], ["O", 0.3126, 0.4073, 0.4469], ["O", 0.0183, 0.1908, 0.8276], ["Si", 0.6478, 0.4897, 0.9116], ["O", 0.5079, 0.8664, 0.5262], ["O", 0.9215, 0.1872, 0.761], ["O", 0.8233, 0.6635, 0.6949], ["O", 0.4917, 0.937, 0.5968], ["O", 0.4675, 0.7059, 0.806], ["Si", 0.7623, 0.2566, 0.9019], ["O", 0.3249, 0.1259, 0.5538], ["O", 0.0617, 0.4825, 0.5724], ["O", 0.5317, 0.1804, 0.6953], ["O", 0.4522, 0.86, 0.8504], ["O", 0.5905, 0.1238, 0.9859], ["O", 0.0525, 0.5058, 0.723], ["O", 0.5944, 0.3596, 0.5842], ["Si", 0.7804, 0.8225, 0.9486], ["Si", 0.5733, 0.3277, 0.8506], ["Si", 0.4363, 0.6304, 0.4879], ["O", 0.2194, 0.7615, 0.8964], ["O", 0.7122, 0.9524, 0.9551], ["O", 0.1387, 0.1251, 0.7639], ["O", 0.2759, 0.3724, 0.8613], ["Si", 0.0365, 0.4085, 0.5349], ["O", 0.4017, 0.7375, 0.5741], ["Al", 0.3897, 0.9042, 0.7263], ["O", 0.9165, 0.8086, 0.6469], ["Si", 0.8438, 0.7968, 0.6869], ["O", 0.0217, 0.9014, 0.5877], ["O", 0.3105, 0.0136, 0.8904], ["Si", 0.1817, 0.4104, 0.8926], ["O", 0.6342, 0.1471, 0.4445], ["O", 0.9215, 0.8581, 0.7186], ["O", 0.9366, 0.9317, 0.5192], ["O", 0.8765, 0.4771, 0.6564], ["O", 0.3398, 0.7722, 0.7142], ["O", 0.4597, 0.5327, 0.5966], ["Si", 0.2028, 0.0601, 0.8669], ["O", 0.776, 0.2508, 0.556], ["O", 0.8432, 0.7593, 0.5794], ["O", 0.1573, 0.5439, 0.8969], ["O", 0.0477, 0.6919, 0.5937], ["O", 0.6248, 0.7654, 0.5822], ["Si", 0.9865, 0.6773, 0.8119], ["O", 0.465, 0.65, 0.8821], ["O", 0.1459, 0.5671, 0.4476], ["O", 0.2387, 0.1482, 0.4822], ["O", 0.0893, 0.7175, 0.7029], ["Si", 0.6893, 0.1735, 0.4883], ["Al", 0.3928, 0.1443, 0.6857], ["Si", 0.0055, 0.4528, 0.7632], ["O", 0.4735, 0.766, 0.9561], ["O", 0.4018, 0.9144, 0.7754], ["Si", 0.4824, 0.4019, 0.6103], ["O", 0.5387, 0.6212, 0.5178], ["O", 0.4614, 0.247, 0.8557], ["O", 0.3718, 0.3261, 0.9881], ["O", 0.4784, 0.5902, 0.7008], ["Si", 0.7766, 0.558, 0.669], ["O", 0.29, 0.2466, 0.6816], ["O", 0.7161, 0.1485, 0.9251], ["O", 0.675, 0.042, 0.7259]]}, "structure_after_r2scan": {"lattice_angstrom": [[11.782, 0.0, 0.0], [0.0, 11.782, 0.0], [0.0, 0.0, 34.519]], "sites_fractional": [["Ga", 0.9679, 0.9998, 0.4203], ["In", 0.2491, 0.2315, 0.4371], ["Ga", 0.0027, 0.4958, 0.4207], ["In", 0.2307, 0.7235, 0.4313], ["Ga", 0.5294, 0.0331, 0.4239], ["In", 0.7528, 0.2653, 0.4151], ["Ga", 0.4301, 0.477, 0.4183], ["In", 0.7555, 0.7637, 0.4335], ["As", 0.1116, 0.3491, 0.3865], ["As", 0.3877, 0.137, 0.3857], ["As", 0.1121, 0.876, 0.3901], ["As", 0.3553, 0.6278, 0.377], ["As", 0.595, 0.3846, 0.3835], ["As", 0.8751, 0.1274, 0.3756], ["As", 0.6128, 0.8696, 0.3867], ["As", 0.8879, 0.6388, 0.3867], ["Ga", 0.999, 0.2488, 0.3383], ["In", 0.2531, 0.0017, 0.3442], ["Ga", 0.002, 0.7535, 0.3417], ["In", 0.2317, 0.482, 0.3398], ["Ga", 0.499, 0.2516, 0.3398], ["In", 0.7387, 0.988, 0.3397], ["Ga", 0.4974, 0.7494, 0.3414], ["In", 0.7507, 0.5074, 0.3436], ["As", 0.1151, 0.125, 0.2986], ["As", 0.385, 0.375, 0.2986], ["As", 0.1151, 0.625, 0.2986], ["As", 0.385, 0.875, 0.2986], ["As", 0.6151, 0.125, 0.2986], ["As", 0.885, 0.375, 0.2986], ["As", 0.6151, 0.625, 0.2986], ["As", 0.885, 0.875, 0.2986], ["Ga", 0.0, 0.0, 0.256], ["In", 0.25, 0.25, 0.256], ["Ga", 0.0, 0.5, 0.256], ["In", 0.25, 0.75, 0.256], ["Ga", 0.5, 0.0, 0.256], ["In", 0.75, 0.25, 0.256], ["Ga", 0.5, 0.5, 0.256], ["In", 0.75, 0.75, 0.256], ["As", 0.1151, 0.375, 0.2133], ["As", 0.385, 0.125, 0.2133], ["As", 0.1151, 0.875, 0.2133], ["As", 0.385, 0.625, 0.2133], ["As", 0.6151, 0.375, 0.2133], ["As", 0.885, 0.125, 0.2133], ["As", 0.6151, 0.875, 0.2133], ["As", 0.885, 0.625, 0.2133], ["Ga", 0.0, 0.25, 0.1707], ["In", 0.25, 0.0, 0.1707], ["Ga", 0.0, 0.75, 0.1707], ["In", 0.25, 0.5, 0.1707], ["Ga", 0.5, 0.25, 0.1707], ["In", 0.75, 0.0, 0.1707], ["Ga", 0.5, 0.75, 0.1707], ["In", 0.75, 0.5, 0.1707], ["As", 0.1151, 0.125, 0.128], ["As", 0.385, 0.375, 0.128], ["As", 0.1151, 0.625, 0.128], ["As", 0.385, 0.875, 0.128], ["As", 0.6151, 0.125, 0.128], ["As", 0.885, 0.375, 0.128], ["As", 0.6151, 0.625, 0.128], ["As", 0.885, 0.875, 0.128], ["Ga", 0.0056, 0.9932, 0.0868], ["In", 0.247, 0.2568, 0.0863], ["Ga", 0.9978, 0.506, 0.0831], ["In", 0.2604, 0.7413, 0.0827], ["Ga", 0.5027, 0.9968, 0.0886], ["In", 0.754, 0.2473, 0.0835], ["Ga", 0.5063, 0.4963, 0.0845], ["In", 0.7598, 0.7353, 0.083], ["As", 0.1363, 0.4025, 0.0434], ["As", 0.3792, 0.1159, 0.0509], ["As", 0.1096, 0.8642, 0.0426], ["As", 0.4193, 0.6337, 0.0419], ["As", 0.6233, 0.3704, 0.0378], ["As", 0.9155, 0.1339, 0.0442], ["As", 0.6287, 0.8837, 0.0482], ["As", 0.8801, 0.605, 0.0337], ["Ga", 0.034, 0.2689, 0.003], ["In", 0.2292, 0.0157, 0.0075], ["Ga", 0.9992, 0.7435, 0.9953], ["In", 0.2989, 0.5006, 0.9988], ["Ga", 0.4959, 0.2283, 0.0084], ["In", 0.7891, 0.9884, 0.0114], ["Ga", 0.5638, 0.7604, 0.9969], ["In", 0.7881, 0.4252, 0.9861], ["O", 0.1658, 0.175, 0.6198], ["O", 0.9213, 0.3242, 0.9742], ["O", 0.3695, 0.7557, 0.4775], ["O", 0.1086, 0.9174, 0.7342], ["Si", 0.0235, 0.2071, 0.7812], ["O", 0.1318, 0.4124, 0.5066], ["O", 0.3396, 0.3124, 0.7922], ["O", 0.8741, 0.2227, 0.8911], ["O", 0.4828, 0.404, 0.655], ["Si", 0.2169, 0.4831, 0.4794], ["Si", 0.4831, 0.8238, 0.5734], ["O", 0.2414, 0.1507, 0.8384], ["Si", 0.5105, 0.7481, 0.8535], ["O", 0.5479, 0.3794, 0.8062], ["Si", 0.6202, 0.0587, 0.9454], ["O", 0.3569, 0.3168, 0.5975], ["O", 0.7038, 0.8562, 0.6871], ["Si", 0.3393, 0.6331, 0.6024], ["O", 0.9806, 0.2761, 0.5438], ["Al", 0.2999, 0.1822, 0.6005], ["Si", 0.5196, 0.4653, 0.6956], ["O", 0.2894, 0.0319, 0.7153], ["Si", 0.8688, 0.9959, 0.4866], ["Si", 0.3185, 0.2655, 0.8357], ["O", 0.6408, 0.7728, 0.8596], ["Si", 0.7085, 0.6854, 0.5911], ["Al", 0.4506, 0.64, 0.9325], ["O", 0.9129, 0.456, 0.512], ["O", 0.0553, 0.7145, 0.8492], ["O", 0.3978, 0.1071, 0.6349], ["O", 0.8918, 0.2773, 0.6149], ["Si", 0.8237, 0.2777, 0.7375], ["Si", 0.9304, 0.7894, 0.6073], ["O", 0.3044, 0.5969, 0.9466], ["O", 0.0613, 0.3225, 0.6674], ["Si", 0.6192, 0.2426, 0.5651], ["Si", 0.8855, 0.2231, 0.5744], ["Si", 0.5171, 0.049, 0.6192], ["O", 0.3373, 0.6778, 0.646], ["Si", 0.9885, 0.988, 0.5577], ["O", 0.7166, 0.3734, 0.927], ["O", 0.7254, 0.5716, 0.8937], ["Si", 0.2759, 0.2564, 0.9621], ["O", 0.4863, 0.9233, 0.6991], ["Si", 0.3415, 0.6526, 0.6927], ["Al", 0.9176, 0.3413, 0.6588], ["O", 0.2133, 0.5976, 0.5886], ["O", 0.3273, 0.9532, 0.966], ["Al", 0.7631, 0.7009, 0.8705], ["O", 0.9056, 0.0884, 0.571], ["O", 0.0847, 0.5546, 0.6504], ["O", 0.1384, 0.9336, 0.8545], ["O", 0.6552, 0.4858, 0.6925], ["O", 0.615, 0.0224, 0.6499], ["O", 0.5446, 0.4294, 0.8811], ["O", 0.0491, 0.3424, 0.8834], ["O", 0.8482, 0.6862, 0.8304], ["Si", 0.5929, 0.1632, 0.7341], ["O", 0.2397, 0.565, 0.7033], ["Si", 0.1491, 0.0462, 0.7257], ["Si", 0.1834, 0.6451, 0.9261], ["Si", 0.0865, 0.5751, 0.6047], ["O", 0.0153, 0.756, 0.7787], ["Si", 0.1636, 0.7954, 0.8551], ["Si", 0.8138, 0.4153, 0.4834], ["O", 0.8889, 0.8542, 0.9794], ["O", 0.2172, 0.3508, 0.9353], ["O", 0.2794, 0.9408, 0.507], ["Si", 0.4674, 0.3209, 0.7731], ["O", 0.9928, 0.5429, 0.7991], ["O", 0.5745, 0.1332, 0.5878], ["Si", 0.2285, 0.0648, 0.5226], ["O", 0.708, 0.7114, 0.4855], ["O", 0.6748, 0.2702, 0.8592], ["O", 0.5546, 0.5342, 0.9462], ["Si", 0.3997, 0.889, 0.495], ["O", 0.453, 0.9596, 0.4603], ["O", 0.6902, 0.255, 0.7445], ["O", 0.8702, 0.4217, 0.4396], ["Si", 0.3742, 0.03, 0.9315], ["O", 0.3067, 0.5639, 0.5015], ["O", 0.3651, 0.1655, 0.9457], ["O", 0.0964, 0.6728, 0.9618], ["O", 0.4798, 0.391, 0.7333], ["O", 0.7532, 0.0609, 0.4996], ["O", 0.7049, 0.6162, 0.6307], ["O", 0.2513, 0.7718, 0.8207], ["O", 0.0926, 0.1048, 0.6885], ["Si", 0.6149, 0.9587, 0.6921], ["Si", 0.0258, 0.8075, 0.7358], ["O", 0.8448, 0.265, 0.6928], ["Si", 0.3776, 0.8216, 0.811], ["O", 0.821, 0.7835, 0.9093], ["O", 0.0623, 0.339, 0.7768], ["O", 0.8497, 0.9112, 0.4476], ["Si", 0.1435, 0.2163, 0.6641], ["O", 0.1057, 0.0321, 0.54], ["Si", 0.0009, 0.2178, 0.8725], ["O", 0.7047, 0.7326, 0.9757], ["O", 0.4841, 0.5754, 0.4526], ["O", 0.8593, 0.4018, 0.7562], ["O", 0.5823, 0.216, 0.5188], ["Si", 0.665, 0.6078, 0.512], ["O", 0.7206, 0.5995, 0.5541], ["O", 0.5052, 0.1875, 0.7701], ["Si", 0.1056, 0.5824, 0.6961], ["O", 0.9598, 0.0804, 0.4655], ["O", 0.1706, 0.1878, 0.9845], ["O", 0.5092, 0.0125, 0.9239], ["O", 0.7, 0.4884, 0.4894], ["O", 0.0857, 0.1225, 0.892], ["O", 0.7673, 0.2801, 0.4782], ["O", 0.3008, 0.4049, 0.4503], ["O", 0.0014, 0.1866, 0.8275], ["Si", 0.6326, 0.4886, 0.9105], ["O", 0.491, 0.8672, 0.5283], ["O", 0.9022, 0.1855, 0.7611], ["O", 0.7977, 0.6579, 0.6978], ["O", 0.4697, 0.9351, 0.599], ["O", 0.4682, 0.7149, 0.8089], ["Si", 0.7444, 0.2557, 0.8989], ["O", 0.3084, 0.1171, 0.555], ["O", 0.0424, 0.4719, 0.5763], ["O", 0.5083, 0.1782, 0.6978], ["O", 0.4312, 0.8656, 0.8529], ["O", 0.5927, 0.1174, 0.9872], ["O", 0.0341, 0.5027, 0.7247], ["O", 0.5698, 0.3583, 0.5831], ["Si", 0.7788, 0.8201, 0.9502], ["Si", 0.5527, 0.3296, 0.8494], ["Si", 0.4253, 0.6283, 0.4903], ["O", 0.2069, 0.7539, 0.8989], ["O", 0.7114, 0.9516, 0.9546], ["O", 0.1202, 0.1218, 0.7643], ["O", 0.2586, 0.3677, 0.8607], ["Si", 0.0206, 0.4045, 0.5371], ["O", 0.3748, 0.7397, 0.5746], ["Al", 0.3686, 0.9004, 0.7275], ["O", 0.9023, 0.8039, 0.6521], ["Si", 0.8228, 0.7909, 0.6904], ["O", 0.0018, 0.8972, 0.5916], ["O", 0.293, 0.0237, 0.8953], ["Si", 0.168, 0.4013, 0.8933], ["O", 0.6276, 0.1453, 0.4457], ["O", 0.898, 0.8456, 0.7245], ["O", 0.921, 0.9247, 0.5215], ["O", 0.8587, 0.4765, 0.6575], ["O", 0.3223, 0.7675, 0.7153], ["O", 0.4273, 0.5298, 0.595], ["Si", 0.1875, 0.0558, 0.868], ["O", 0.756, 0.247, 0.5573], ["O", 0.8094, 0.7769, 0.5857], ["O", 0.1445, 0.5338, 0.9014], ["O", 0.0042, 0.68, 0.5954], ["O", 0.5937, 0.7569, 0.5861], ["Si", 0.9729, 0.6738, 0.8135], ["O", 0.4614, 0.6572, 0.8841], ["O", 0.1351, 0.5651, 0.4505], ["O", 0.2158, 0.1454, 0.4844], ["O", 0.0711, 0.7134, 0.7052], ["Si", 0.6787, 0.1721, 0.4899], ["Al", 0.3711, 0.1411, 0.6865], ["Si", 0.9866, 0.4499, 0.7645], ["O", 0.4644, 0.7609, 0.9601], ["O", 0.3765, 0.911, 0.777], ["Si", 0.4569, 0.4005, 0.6089], ["O", 0.5275, 0.6232, 0.5205], ["O", 0.4436, 0.2457, 0.8558], ["O", 0.3638, 0.3282, 0.9907], ["O", 0.4604, 0.5881, 0.7003], ["Si", 0.7559, 0.554, 0.6701], ["O", 0.267, 0.2416, 0.6834], ["O", 0.692, 0.1496, 0.9219], ["O", 0.6546, 0.0411, 0.7277]]}, "definitions": "The barrier for holes is the channel's valence edge less the insulator's, and that for electrons is the insulator's conduction edge less the channel's. By our own rule, the glass's valence edge passes over one filled level for every 20 anions, which in oxides usually puts it 0.2 to 0.7 eV under the highest, and with nitrogen can put it further. Its conduction edge passes over up to as many empty levels that are spread over fewer than ten atoms.", "run_times": ["r²SCAN and HSE06 on the channel's crystal in our DFT code (8 atoms): 279 s on 16 vCPUs (AMD EPYC).", "melt, quench and vibrations of the glass with PET-MAD, 6 runs (118 atoms): 2,426 to 2,746 s each on 4 vCPUs (AMD EPYC).", "r²SCAN relaxation of the glass in our DFT code, 6 runs (118 atoms): 82 to 181 s each on 16 vCPUs (AMD EPYC, Intel Xeon).", "levels of the glass in our DFT code, once with HSE06 and twice with dielectric-dependent PBE0, 6 runs (118 atoms): 219 to 574 s each on 16 vCPUs (AMD EPYC, Intel Xeon).", "melt and quench of the insulator on the channel with PET-MAD, 10 runs (262 atoms): 736 to 3,142 s each on 16 vCPUs (AMD EPYC, Intel Xeon).", "r²SCAN relaxation of the stack in our DFT code, 10 runs (262 atoms): 263 to 1,569 s each on 16 vCPUs (AMD EPYC, Intel Xeon)."]}